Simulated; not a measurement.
{"formula": "CsThBS4", "space_group": "P2_1/m", "property": "effective masses", "method": {"name": "r²SCAN+rVV10 without spin–orbit coupling or phonons, as the bare bands' conductivity masses, averaged over each edge's carriers at 300 K", "program": "The DFT code and BoltzTraP2 26.3.1", "known_error": "We have no test on the bands of thorium, whose masses depend strongly on the functional."}, "notes": ["A carrier's mass is the harmonic mean over directions.", "The distance to the next band is the least at one k-point, among the states within 0.1 eV of the edge.", "Values are capped at 50 mₑ. A heavier mass is only rough, and the interpolation's noise can make it far too light.", "In reality an actinide's 5f bands are much changed by spin–orbit coupling and by correlation, which are left out, so the figures for any edge that is made of them are only a rough guide.", "Coordinates of k are in the reciprocal axes of the conventional cell.", "The remaining notes are on the crystal's structure and ground state.", "The gap in r²SCAN+rVV10 is typically 20 to 30% too narrow, by our tests."], "caution": "Some of these results are doubtful; see the notes after them.", "structure": {"cell": {"a": 5.996, "b": 6.489, "c": 9.158, "beta": 105.02}, "sites": [["Cs", "2e", 0.2394, 0.25, 0.4308], ["Th", "2e", 0.6889, 0.25, 0.9543], ["B", "2e", 0.1465, 0.25, 0.824], ["S", "2e", 0.171, 0.25, 0.0433], ["S", "2e", 0.8399, 0.25, 0.6966], ["S", "4f", 0.3149, 0.0065, 0.7884]], "relaxed_in": "r²SCAN+rVV10", "starting_structure": "a calculated one from the Alexandria database"}, "values": {"electron_mass_mₑ": 2.6, "electron_masses_by_direction_mₑ": {"along b": 1.1, "at 20° from a": 8.3, "at 2° from [101]": 17}, "electron_density_of_states_mass_mₑ": 5.7, "effective_density_of_conduction_states_at_300_K_per_cm3": 3.4e+20, "conduction_bottom_at": "near k = (0.34, 0, −0.16)", "distance_to_the_next_conduction_band_eV": 0.18, "hole_mass_mₑ": 1.1, "hole_masses_by_direction_mₑ": {"along b": 0.42, "along a": 3.8, "normal to the ab plane": "over 50"}, "hole_density_of_states_mass_mₑ": 3.9, "effective_density_of_valence_states_at_300_K_per_cm3": 1.9e+20, "valence_top_at": "near k = (0.14, 0, −0.5)", "distance_to_the_next_valence_band_eV": 0.03}, "ground_state": {"method": "r²SCAN+rVV10", "program": "dft", "energy_above_hull_meV_per_atom": 0, "magnetic_order": "none"}, "notes_on_the_results": {"notes": ["The conduction band comes within 0.02 eV of its bottom at a point near k = (0.14, 0, −0.5) too.", "Holes, whose edge lies at a point near k = (0.14, 0, −0.5): 0.42 mₑ along b, 3.77 along a and 87 normal to the ab plane, with a harmonic mean of 1.12. Their density-of-states mass, with all bands and valleys, is 3.89 mₑ. At the edge's own wavevector, the next band lies 0.27 eV lower. Among the states within 0.1 eV of the edge, that vertical distance falls to about 0.03 eV.", "HSE06 puts the valence top near k = (0.13, 0, −0.43), so the holes' masses may differ from these.", "With spin–orbit coupling the valence top is at Γ, so the holes' masses may differ from these."]}, "run_times": {"this_property": ["r²SCAN+rVV10 single point with band energies, 6 runs (14 atoms, 24 k-points): from 7 s (bands at 55 k-points) to 34 s (bands at 320 k-points) on 16 vCPUs, summing to 1.7 min.", "r²SCAN+rVV10 single point with band energies (14 atoms, 24 k-points, bands at 2 k-points): 14 s on 4 vCPUs (Intel Xeon).", "BoltzTraP2, band interpolation and Boltzmann transport (14 atoms, 8 bands, 599 irreducible k-points): 22 s on 4 vCPUs (Intel Xeon).", "Together these used 30 vCPU-minutes."]}}